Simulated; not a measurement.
{"title": "Co-reactant's ligand exchange, on hydroxylated wurtzite ZnO(0001), with 5.6 bridging OH per nm²: first SnBr₄ binds at O–H and loses Br as HBr; and in this step H₂O replaces the grafted group's Br with OH, releasing HBr", "sort": "co-reactant's ligand exchange", "process": "Steps of this sort occur in a co-reactant's half-cycle of atomic layer deposition. These molecules and this surface are one of many combinations that were calculated for comparison, and need not be a working process.", "equation": "O–SnBr₃* + H₂O → O–SnBr₂(OH)* + HBr", "notation": "A star marks what is bound to the surface. The atoms before a grafted atom count the surface's hydrogens that its ligands have taken, and it may be bonded to more.", "surface": "hydroxylated wurtzite ZnO(0001), with 5.6 bridging OH per nm², carrying the product of O–H* + SnBr₄ → O–SnBr₃* + HBr. Its Sn atom is bonded to one O and one OH of the face's own", "molecules": ["SnBr₄, tin tetrabromide", "H₂O, water", "HBr, hydrogen bromide"], "series": [{"series": "on several surfaces: first SnBr₄ binds at X–H and loses Br as HBr; and in this step H₂O replaces the grafted group's Br with OH, releasing HBr", "what_changes": "the surface", "here": "hydroxylated wurtzite ZnO(0001), with 5.6 bridging OH per nm²"}, {"series": "on hydroxylated wurtzite ZnO(0001), with 5.6 bridging OH per nm²: first SnL₄ binds at O–H and loses L as HL; and in this step H₂O replaces the grafted group's L with OH, releasing HL", "what_changes": "the ligand L", "here": "Br"}], "method": {"slab": "The slab was cut from the bulk crystal, with 4 bilayers, of which the lowest 2 are held. It has one OH for every two top Zn, at places that were sought with the learned potential PET-MAD and ranked in r²SCAN+rVV10. Its back has H on half of the O, which fills its bands. The cell has r²SCAN+rVV10's own lattice constants. The slab is undoped, so the field of the crystal's spontaneous polarisation isn't screened by carriers. For this record DFT relaxed all but the 54 held atoms of the slab's 117 (SnZn₄₈H₁₁O₅₄Br₃), in a periodic cell of 11.17 by 11.17 Å at 120° (1.08 nm²) that is 27.5 Å high.", "dft": "Plane-wave PAW DFT in our DFT code, with a cutoff of 540 eV (around which the plane waves fade out), the Γ point alone, Gaussian smearing of 0.01 eV and a dipole correction. Each gas is one molecule in a box, at the same cutoff. Structures were converged on r²SCAN+rVV10's own forces, to 0.03 eV/Å unless a doubt says otherwise, by our optimiser, in which a learned potential only chooses the next point. Each energy is then a single point with a search for lower electronic states, magnetic ones included. The values in HSE06-D3(BJ), rev-vdW-DF2, RPBE and ωB97M-V are such single points on r²SCAN+rVV10's structures, and not those methods' own minima or saddles. RPBE has no dispersion term, so can put a state that dispersion binds, as it does a large adsorbed molecule, far too high.", "search": "Paths were searched with the potential PET-MAD (PET-MAD-S 1.6, learned from r²SCAN without spin), with D3(BJ) added. From 10 choices of reacting atoms it relaxed 263 poses with the bonds half made, tried to climb from 50 of them to saddles, and drove the bonds from 20 other starts, and found 28 paths, repeats included. The choices were of these sorts: at the grafted Sn, with the molecule's hydrogen going straight to the Br; at the grafted Sn, with the molecule's proton passed on by an OH bonded to three Zn; at the grafted Sn, with the molecule's proton passed on by an OH bonded to one Sn and one Zn; at the grafted Sn, with the molecule's proton passed on by an OH bonded to two Zn. A second learned potential made 177 further searches for saddles and relaxed 200 poses of the adsorbed gas. 8 of the lowest paths were then tried in DFT. The record gives one that runs downhill from the gas if there is one, and otherwise the lowest, preferring those without side reactions. Each saddle has a negative curvature in DFT, and was followed down on both sides. A lower path, or another reaction altogether, may exist. Any barrier between the gas and the path's start wasn't searched for in DFT.", "zero_point_terms": "They are harmonic, from the vibrations of 16 atoms at and around the reacting bonds, with all the others held. Each is for r²SCAN+rVV10's own states, and needn't suit a method whose value is between others.", "warnings": "The optimiser's points go through the program's interface for dynamics, which can warn of a trajectory's energy whenever the search jumps to an unrelated structure. A real change of electronic state at a given structure shows against its single point, and is then listed as a doubt."}, "known_errors": ["This sort of step missed our check against measurements. Against 4 measured apparent activation energies, of silanes with silica's OH and of water with Al–CH₃, with zero-point terms added, r²SCAN+rVV10 was off by 0.27 eV on average (31% of their mean size), and too low in 2. On the same structures the error was 0.26 eV (30%) in HSE06-D3(BJ), 0.28 eV (33%) in rev-vdW-DF2, 0.48 eV (56%) in RPBE. Of 5 differences over 0.3 eV between those cases, r²SCAN+rVV10 had the right sign in 3, and was off by 0.45 eV (55%) on average. One reference was measured in supercritical CO₂, and one is our slope through two measured rates. No barrier of a metal precursor, or on a nitride, was checked. As a rough test of energies, one molecule's ligand exchanges in r²SCAN+rVV10 released this share of a whole cycle's measured heat, which includes the film's condensation: 72% for Al₂O₃.", "In 97 random steps of this kind, searched with one potential, a second search with twice the tries found a path more than 0.1 eV lower, or one with no barrier, in 16, where barriers averaged 0.9 eV. Three slower ones hadn't ended, and neither search can find a mechanism that wasn't among its routes.", "On our structures, mostly of non-metals, VASP's single points repeated 133 of r²SCAN+rVV10's barriers to 0.008 eV on average (1% of their mean size), and 159 reaction energies to 0.012 eV (1%). A finer k-mesh moved such values by under 0.01 eV on average (under 1%), and by 0.17 eV at most.", "Energies are electronic ones, extrapolated to no smearing, with no zero-point, thermal or entropy terms and no spin–orbit coupling. They hold for this slab and coverage, and the slab's size wasn't varied for this case."], "doubts": ["Some of these results are doubtful; see the notes after them."], "reacting_bonds": {"site_and_mechanism": "at the grafted Sn, with the molecule's hydrogen going straight to the Br", "bonds_to_form": ["H119–Br117", "Sn114–O118"], "bonds_to_break": ["O118–H119"], "bonds_free_to_break_or_stay": ["Zn91–Br117", "Sn114–Br117"]}, "outcome": "One saddle was found on the path. After that the atoms had to be dragged into the product's bonding, and fell out of it when they were let go, so the path's end is no minimum. The path's end lies 0.67 eV above the saddle, so the whole step needs more than its barrier. The path's largest rise is from the adsorbed complex to the products apart.", "values": [{"quantity": "barrier, for a part of the step"}, {"quantity": "saddle's energy from the gas, for a part of the step"}, {"quantity": "largest rise", "definition": "Each method's own largest rise from one state to a later one, between the reactants and the products, among the states that it calculated. In r²SCAN+rVV10 it's from the adsorbed complex to the products apart.", "eV": {"r²SCAN+rVV10": 2.03, "HSE06-D3(BJ)": 2.1, "rev-vdW-DF2": 1.84, "RPBE": 1.27, "ωB97M-V": 1.94}, "agreement": "The slab's 4 methods with dispersion span 0.26 eV, or 13% of r²SCAN+rVV10's value.", "zero_point_term_to_add_eV": {"r²SCAN+rVV10": -0.15}}, {"quantity": "adsorption energy", "definition": "The energy of the adsorbed complex less that of the reactants apart. It's negative where the gas binds. The value includes a change of the surface's own, in which Zn92–O103 parted. Only places near the reacting sites were searched.", "eV": {"r²SCAN+rVV10": -1.4, "HSE06-D3(BJ)": -1.31, "rev-vdW-DF2": -1.23, "RPBE": -0.68, "ωB97M-V": -1.34}, "agreement": "The slab's 4 methods with dispersion agree on the sign, and span 0.17 eV, or 12% of r²SCAN+rVV10's value. RPBE, without dispersion, has the same sign as r²SCAN+rVV10.", "zero_point_term_to_add_eV": {"r²SCAN+rVV10": 0.14}}, {"quantity": "reaction energy", "definition": "The energy of the products apart less that of the reactants apart. It's negative where the step releases energy. The surface after was relaxed from this path's end, and may not be in its lowest form.", "eV": {"r²SCAN+rVV10": 0.63, "HSE06-D3(BJ)": 0.79, "rev-vdW-DF2": 0.62, "RPBE": 0.59, "ωB97M-V": 0.6}, "agreement": "The slab's 4 methods with dispersion agree on the sign, and span 0.19 eV, or 30% of r²SCAN+rVV10's value. RPBE, without dispersion, has the same sign as r²SCAN+rVV10.", "zero_point_term_to_add_eV": {"r²SCAN+rVV10": -0.01}}], "notes": ["The path was built on another form of the surface, to which the potential relaxed it. In DFT that lies 0.17 eV below the prepared one, whose place it takes as the reference.", "Where two minima follow each other on the path, the saddle between them wasn't located. They can differ in conformation or in bonding.", "No rate is given, since the barrier or the vibrations that were calculated don't support one."], "states": {"about": "All of these are r²SCAN+rVV10's, unless a key names another method. An atom's number is its place in the cell, and a bonded neighbour is any atom within about 1.3 times the sum of the covalent radii, which at a saddle can be a mere contact. Energies count from the surface before the step, with any arriving gas far away. An imaginary wavenumber is from DFT's curvature along a direction that the optimiser's model gave, so its size is a lower limit. Stiff vibrations are the harmonic ones above 1300 cm⁻¹, of the atoms around the reacting bonds alone. A slab's gap and edges are those of the whole thin slab at its k-points, surface states and underside included, so they aren't the material's own. Where a molecule has no bound empty level, its LUMO is a state of its box. The dipole is the whole cell's, and is positive where its positive end is on top.", "in_order": [{"state": "the surface before the step", "is": "a minimum", "lengths_Å": {"Zn91–Br117": 2.45, "Sn114–Br117": 2.87}, "stiff_vibrations_per_cm": [1620, 2015, 3823], "bonded_neighbours_Å": {"Zn91": "O87 1.95, O82 1.98, O79 2.01, Br117 2.45", "Sn114": "O106 1.91, O105 1.94, Br116 2.46, Br117 2.87, Br115 2.88", "Br117": "Zn91 2.45, Sn114 2.87"}, "bader_charges_e": {"Zn91": 1.24, "Sn114": 2.1, "Br117": -0.59}, "gap_eV": {"r²SCAN+rVV10": 1.66, "HSE06-D3(BJ)": 2.96}, "band_edges_from_the_vacuum_eV": {"r²SCAN+rVV10": {"highest_filled": -6.4, "lowest_empty": -4.74}, "HSE06-D3(BJ)": {"highest_filled": -7.27, "lowest_empty": -4.31}}, "dipole_e_Å": -0.93}, {"state": "the arriving gas", "is": "a molecule of H₂O", "lengths_Å": {"O118–H119": 0.96}, "stiff_vibrations_per_cm": [1642, 3811, 3913], "bonded_neighbours_Å": {"O118": "H119 0.96, H120 0.96", "H119": "O118 0.96"}, "bader_charges_e": {"O118": -1.13, "H119": 0.57}, "homo_lumo_gap_eV": {"r²SCAN+rVV10": 7.22, "HSE06-D3(BJ)": 7.97}}, {"state": "the adsorbed complex", "is": "a minimum off the path, the lowest that was found with the gas whole, which may lie at another site", "energy_eV": -1.4, "lengths_Å": {"O118–H119": 1.01, "O118–Zn92": 2.02, "H119–O106": 1.65}, "stiff_vibrations_per_cm": [1557, 1602, 2423, 2909, 3534, 3800], "bonded_neighbours_Å": {"Zn92": "O83 1.95, O80 1.97, O85 1.97, O118 2.02", "O106": "Sn114 1.93, Zn94 1.93", "O118": "H120 0.98, H119 1.01, Zn92 2.02", "H119": "O118 1.01"}, "bader_charges_e": {"Zn92": 1.31, "O106": -1.23, "O118": -1.26, "H119": 0.65, "sum over the atoms from the gas": 0.02}, "gap_eV": {"r²SCAN+rVV10": 1.67, "HSE06-D3(BJ)": 2.98}, "dipole_e_Å": -0.87, "other_bonds_since_the_reactants": "Zn92–O118 formed, and Zn92–O103 parted"}, {"state": "the path's start", "is": "a minimum", "energy_eV": -1.03, "lengths_Å": {"H119–Br117": 2.41, "Sn114–O118": 5.31, "O118–H119": 0.97, "Zn91–Br117": 2.56, "Sn114–Br117": 2.9}, "other_bonds_since_the_reactants": "Zn96–O118 and O105–H110 formed, and O108–H110 parted"}, {"state": "the saddle", "is": "a saddle", "energy_eV": -0.25, "lengths_Å": {"H119–Br117": 2.59, "Sn114–O118": 4.02, "O118–H119": 0.96, "Zn91–Br117": 2.51, "Sn114–Br117": 4.29}, "angles_deg": {"O118–H119–Br117": 151, "Zn91–Br117–H119": 102, "Sn114–Br117–H119": 67, "H119–O118–Sn114": 85, "Br117–Sn114–O118": 49}, "imaginary_wavenumber_per_cm": 52, "stiff_vibrations_per_cm": [1661, 2062, 3563, 3810, 3815], "bonded_neighbours_Å": {"Zn91": "O87 1.95, O82 1.98, O79 2.00, Br117 2.51", "Sn114": "O106 1.89, O105 1.97, Br116 2.43, Br115 2.61", "Br117": "Zn91 2.51, Zn97 2.77", "O118": "H119 0.96, H120 0.97", "H119": "O118 0.96"}, "bader_charges_e": {"Zn91": 1.25, "Sn114": 2.11, "Br117": -0.62, "O118": -1.21, "H119": 0.56}, "gap_eV": {"r²SCAN+rVV10": 1.65, "HSE06-D3(BJ)": 2.96}, "dipole_e_Å": -0.94, "other_bonds_since_the_reactants": "Zn97–Br117 and O105–H110 formed, and O108–H110 parted"}, {"state": "intermediate 1", "is": "a minimum", "energy_eV": -0.92, "lengths_Å": {"H119–Br117": 2.24, "Sn114–O118": 2.19, "O118–H119": 0.98, "Zn91–Br117": 2.6, "Sn114–Br117": 4.46}, "other_bonds_since_the_reactants": "Zn97–Br117 and O105–H110 formed, and O108–H110 parted"}, {"state": "the path's end", "is": "no minimum, but the point to which the atoms were dragged", "energy_eV": 0.41, "lengths_Å": {"H119–Br117": 1.42, "Sn114–O118": 2.08, "O118–H119": 3.72, "Zn91–Br117": 5.71, "Sn114–Br117": 5.15}, "other_bonds_since_the_reactants": "Zn91–O118 and O105–H110 formed, and O108–H110 parted"}, {"state": "the surface after the step", "is": "a minimum", "lengths_Å": {"Sn114–O118": 2.08}, "stiff_vibrations_per_cm": [2838, 3299, 3844], "bonded_neighbours_Å": {"Zn91": "O82 1.96, O87 1.97, O79 2.00, O118 2.01", "Sn114": "O106 1.90, O105 2.02, O118 2.08, Br116 2.46, Br115 3.12", "O118": "H120 0.99, Zn91 2.01, Sn114 2.08"}, "bader_charges_e": {"Zn91": 1.3, "Sn114": 2.22, "O118": -1.27}, "gap_eV": {"r²SCAN+rVV10": 1.64, "HSE06-D3(BJ)": 2.95}, "band_edges_from_the_vacuum_eV": {"r²SCAN+rVV10": {"highest_filled": -6.24, "lowest_empty": -4.6}, "HSE06-D3(BJ)": {"highest_filled": -7.1, "lowest_empty": -4.15}}, "dipole_e_Å": -0.84, "other_bonds_since_the_reactants": "Zn91–O118 and O105–H110 formed, and O108–H110 parted"}, {"state": "the leaving gas", "is": "a molecule of HBr", "lengths_Å": {"H119–Br117": 1.42}, "stiff_vibrations_per_cm": [2637], "bonded_neighbours_Å": {"Br117": "H119 1.42", "H119": "Br117 1.42"}, "bader_charges_e": {"Br117": -0.13, "H119": 0.13}, "homo_lumo_gap_eV": {"r²SCAN+rVV10": 6.8, "HSE06-D3(BJ)": 7.32}}]}, "structures": {"about": "Positions in Å of the reacting groups and the atoms that hold them, with the vacuum along +z. The slab is periodic in its plane, so two bonded atoms may be printed a cell apart. The minima and saddles are r²SCAN+rVV10's.", "the path's start": "O79 1.83 -0.13 14.95; O82 1.83 3.23 14.81; O87 -0.91 1.59 14.76; Zn91 0.94 1.57 15.39; Zn96 0.74 -1.79 15.61; Zn97 3.74 -0.15 15.37; O105 -1.69 2.93 17.32; O106 0.87 5.25 17.28; Sn114 -0.40 4.18 18.20; Br115 -2.29 6.08 17.88; Br116 -0.49 3.94 20.64; Br117 1.53 2.05 17.83; O118 0.51 -1.01 17.51; H119 1.15 -0.34 17.79; H120 -0.38 -0.53 17.54", "the saddle": "O79 1.79 -0.23 14.88; O82 1.84 3.22 14.82; O87 -0.86 1.61 14.78; Zn91 0.99 1.53 15.39; Zn96 0.74 -1.81 15.38; Zn97 3.71 -0.05 15.53; O105 -1.77 3.01 17.32; O106 0.92 4.82 17.40; Sn114 -0.66 4.31 18.29; Br115 -2.24 6.34 17.86; Br116 -0.69 4.00 20.71; Br117 2.38 1.39 17.49; O118 -0.28 0.50 19.51; H119 0.63 0.59 19.22; H120 -0.79 0.40 18.68", "the surface after the step": "O79 1.79 -0.15 15.01; O82 1.85 3.17 14.83; O87 -0.95 1.61 14.74; Zn91 0.88 1.58 15.46; Zn96 0.77 -1.82 15.41; Zn97 3.73 -0.14 15.39; O105 -1.95 2.99 17.32; O106 1.16 4.68 17.33; Sn114 -0.18 3.56 18.08; Br115 -1.83 6.20 17.84; Br116 -0.35 3.36 20.52; O118 0.61 1.75 17.45; H120 -0.10 1.08 17.61"}, "notes_on_the_results": {"doubts": ["By the path's start, O108–H110 parted too. The equation doesn't show that, and the energies include it.", "Another proposed path, which might be lower, came to nothing in DFT. It reacted in another way first.", "At the saddle none of the step's own bonds is clearly forming or breaking: each is either well beyond a bond's length or little changed by the unstable mode, in which O118 moves most. So it's either a very loose saddle or that of another motion on the way, such as a group's turning. Values that rest on it are this path's, and a better path may lie lower.", "In the adsorbed complex, from which the barrier counts, the gas is bonded to Zn92 and not to the reacting site. It binds there by 1.40 eV in r²SCAN+rVV10, so much of that value may be its release, and not the reaction's own barrier."]}, "run_times": ["search for the lowest product with the learned potential PET-MAD and D3(BJ), 2 runs (119 to 120 atoms): 395 to 403 s each on 16 vCPUs (AMD EPYC).", "first guesses at the step's saddles with the learned potential PET-MAD and D3(BJ), 2 runs (119 to 120 atoms): 424 to 531 s each on 16 vCPUs (AMD EPYC).", "relaxations with a learned potential, and not DFT, 3 runs (117 to 120 atoms): 26 to 39 s each on one shared H100.", "checks of the proposed structures with the learned potential PET-MAD and D3(BJ), 3 runs (119 to 120 atoms): 94 to 189 s each on 8 vCPUs (AMD EPYC, Intel Xeon).", "r²SCAN+rVV10 relaxation in our DFT code, with the learned potential PET-MAD choosing the steps, 16 runs (114 to 120 atoms): 33 to 110 s each on 16 vCPUs (AMD EPYC, Intel Xeon).", "r²SCAN+rVV10 single point in our DFT code, with a search for lower electronic states, 20 runs (114 to 120 atoms): 41 to 311 s each on 16 vCPUs (AMD EPYC, Intel Xeon).", "r²SCAN+rVV10 relaxation of a molecule in our DFT code, with the learned potential PET-MAD choosing the steps, 3 runs (2 to 5 atoms): 12 to 21 s each on 8 vCPUs (AMD EPYC).", "r²SCAN+rVV10 single point of a molecule in our DFT code, with a search for lower electronic states, 3 runs (2 to 5 atoms): 15 to 19 s each on 8 vCPUs (AMD EPYC).", "search for the step's paths with the learned potential PET-MAD and D3(BJ) (120 atoms): 9,164 s on 16 vCPUs (AMD EPYC).", "searches for saddles and their ends with a learned potential, and not DFT, 3 runs (120 atoms): 49 to 799 s each on one shared H100.", "turning groups about their bonds, with no energies: 2 s on 4 vCPUs (AMD EPYC).", "r²SCAN+rVV10 search for saddles and their ends in our DFT code, with the learned potential PET-MAD choosing the steps (120 atoms): 5,695 s on 16 vCPUs (AMD EPYC).", "rev-vdW-DF2 single point of a molecule in our DFT code, with a search for lower electronic states, 2 runs (2 to 3 atoms): 11 to 16 s each on 8 vCPUs (AMD EPYC).", "RPBE single point of a molecule in our DFT code, with a search for lower electronic states, 2 runs (2 to 3 atoms): 6 to 11 s each on 8 vCPUs (AMD EPYC).", "HSE06-D3(BJ) single point of a molecule in our DFT code, with a search for lower electronic states, 2 runs (2 to 3 atoms): 12 to 19 s each on 8 vCPUs (AMD EPYC).", "ωB97M-V single point of a molecule in our DFT code, with a search for lower electronic states, 2 runs (2 to 3 atoms): 34 to 58 s each on 8 vCPUs (AMD EPYC, AMD EPYC 9755).", "rev-vdW-DF2 single point in our DFT code, with a search for lower electronic states (117 atoms): 38 s on 16 vCPUs (AMD EPYC).", "RPBE single point in our DFT code, with a search for lower electronic states (117 atoms): 48 s on 16 vCPUs (AMD EPYC).", "HSE06-D3(BJ) single point in our DFT code, with a search for lower electronic states (117 atoms): 19 s on one H100.", "ωB97M-V single point in our DFT code, with a search for lower electronic states (117 atoms): 26 s on one H100.", "rev-vdW-DF2 single points on 3 structures in our DFT code, with a search for lower electronic states (120 atoms): 440 s on 16 vCPUs (Intel Xeon).", "RPBE single points on 3 structures in our DFT code, with a search for lower electronic states (120 atoms): 267 s on 16 vCPUs (Intel Xeon).", "HSE06-D3(BJ) single points on 3 structures in our DFT code, with a search for lower electronic states (120 atoms): 47 s on one H100.", "ωB97M-V single points on 3 structures in our DFT code, with a search for lower electronic states (120 atoms): 69 s on one H100.", "r²SCAN+rVV10 force constants by finite differences in our DFT code, 4 runs (117 to 120 atoms): 488 to 1,528 s each on 16 vCPUs (AMD EPYC, Intel Xeon, Intel Xeon 6975P-C).", "r²SCAN+rVV10 force constants by finite differences in our DFT code, 2 runs (2 to 3 atoms): 35 to 65 s each on 8 vCPUs (AMD EPYC, AMD EPYC 9755)."]}